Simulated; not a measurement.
{"formula": "Nb5Ir4Zn", "space_group": "P4/mmm", "property": "Bader charges", "method": {"name": "r²SCAN, with Bader's analysis of the density", "program": "our DFT code", "known_error": "In our tests on over 100 crystals, our DFT code's and VASP's mean charges of an element differed by 0.01 e in the median, and by about 0.3 e at most, in perchlorates, where our DFT code's match a calculation with all the electrons."}, "notes": ["Sites are numbered by element in the order of the structure's list, and are given only where an element's atoms differ by 0.05 e or more.", "A Bader charge is not an oxidation state: in a salt it's usually smaller, and in an alloy it also counts how the atoms share the space.", "Our own script averages the atoms' charges, and gives any maximum of the density on a bond between two like atoms of a non-metal or metalloid to those atoms.", "Electrons between the atoms, as in an electride, count as an atom's unless the density has a maximum there.", "The values leave out spin–orbit coupling."], "values": {"mean_charges_e": {"Nb": 1.1, "Ir": -1.23, "Zn": -0.6}, "charges_of_unlike_sites_e": {"Nb1": 1.23, "Nb2": 1.22, "Nb3": 0.91}, "mean_basin_volumes_Å3": {"Nb": 13.4, "Ir": 19.0, "Zn": 16.0}}, "structure": {"cell": {"a": 2.861, "c": 19.398}, "sites": [["Nb", "1a", 0, 0, 0], ["Nb", "2g", 0, 0, 0.1997], ["Nb", "2g", 0, 0, 0.3976], ["Ir", "2h", 0.5, 0.5, 0.0991], ["Ir", "2h", 0.5, 0.5, 0.2992], ["Zn", "1d", 0.5, 0.5, 0.5]], "relaxed_in": "r²SCAN", "starting_structure": "a calculated one from the Alexandria database"}, "ground_state": {"method": "r²SCAN", "program": "our DFT code", "energy_above_hull_meV_per_atom": 61, "magnetic_order": "none"}, "run_times": {"this_property": ["Our DFT code, r²SCAN single point with Bader charges (10 atoms, 576 k-points): 33 s on 4 vCPUs (AMD EPYC)."]}}